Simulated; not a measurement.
{"formula": "KCrP2S7", "space_group": "C2", "property": "dielectric response", "method": {"name": "r²SCAN finite displacements for the vibrations and the Born charges, by forces and Berry phases, and HSE06 perturbation theory for the electronic permittivity, at 0 K, in its magnetic order", "program": "dft", "known_error": "In our tests of this method on magnetic insulators in which HSE06 gave a value, most of them with a U, the electronic permittivity was typically 5% from the measured one (12 crystals, whose mean errors reached 10%), and the static one typically 7% (15, many measured at room temperature, whose mean errors reached 21%)."}, "notes": ["Perturbation theory here doesn't take r²SCAN with spin, so the electronic permittivity is HSE06's, on the same structure.", "The indices and the reflectance, at normal incidence, hold well below the gap and above the vibrations, and the polarisability is by Clausius and Mossotti's relation. A single permittivity is a mean over directions, and the single index and the reflectance follow from the mean electronic permittivity. The principal indices are listed lowest first, and the birefringence is their spread.", "Tensors have x along a and y in the plane of a and b, and a Born tensor is that of the atom at its site's listed position, with a row for each direction of the field. An element's sites are numbered in the structure's order.", "The listed frequencies are harmonic, at Γ and transverse, with each degenerate set given once. Stability away from Γ wasn't calculated.", "The static permittivity is for a cell that keeps its shape, so it leaves out any part from a piezoelectric strain.", "The remaining notes are on the crystal's structure and ground state.", "r²SCAN can choose the wrong magnetic order, or give one to a crystal that really has none."], "caution": "The crystal's structure or ground state is in some doubt; see the notes after the results.", "values": {"static_permittivity": 9.62, "electronic_permittivity": 4.63, "ionic_permittivity": 4.99, "refractive_index": 2.15, "principal_refractive_indices": [1.896, 2.21, 2.328], "birefringence": 0.432, "reflectance_below_the_gap": 0.134, "electronic_polarisability_Å3_per_formula_unit": 34.6, "static_permittivity_tensor": [[9.77, 0, -0.52], [0, 10.3, 0], [-0.52, 0, 8.81]], "electronic_permittivity_tensor": [[5.42, 0, 0.01], [0, 4.88, 0], [0.01, 0, 3.59]], "born_charges_e": [{"site": "K", "mean": 1.38, "tensor": [[1.32, 0, -0.03], [0, 1.21, 0], [-0.05, 0, 1.6]]}, {"site": "Cr", "mean": 2.09, "tensor": [[2.92, 0, 0.2], [0, 2.51, 0], [-0.17, 0, 0.86]]}, {"site": "P", "mean": 2.84, "tensor": [[4.14, 0.23, -0.59], [1.14, 3.14, -1.08], [-0.2, -0.21, 1.23]]}, {"site": "S1", "mean": -1.35, "tensor": [[-2.55, 0, -0.2], [0, -1.06, 0], [-0.14, 0, -0.45]]}, {"site": "S2", "mean": -1.34, "tensor": [[-1.23, -0.88, -0.02], [-0.88, -2.28, 0.3], [-0.03, 0.23, -0.52]]}, {"site": "S3", "mean": -1.29, "tensor": [[-2.0, 0.55, 0.07], [0.56, -0.97, 0.09], [0.05, 0.26, -0.9]]}, {"site": "S4", "mean": -1.26, "tensor": [[-1.75, 0.43, 0.55], [0.65, -1.21, 0.1], [0.36, 0.11, -0.82]]}], "infrared_active_frequencies_cm-1": [29, 44, 73, 102, 107, 109, 123, 153, 156, 161, 188, 205, 206, 210, 234, 248, 262, 271, 290, 307, 307, 331, 397, 398, 460, 527, 580, 584, 593, 597], "permittivity_that_each_adds": [1.32, 1.25, 0.51, 0.08, 0.01, 0.23, 0.01, 0.01, 0.0, 0.0, 0.05, 0.0, 0.04, 0.01, 0.01, 0.05, 0.02, 0.18, 0.49, 0.08, 0.01, 0.03, 0.14, 0.0, 0.09, 0.02, 0.02, 0.05, 0.17, 0.1], "other_optical_frequencies_cm-1": [], "highest_polar_longitudinal_frequency_cm-1": 628}, "structure": {"cell": {"a": 8.581, "b": 9.698, "c": 6.406, "beta": 97.12}, "sites": [["K", "2a", 0, 0, 0], ["Cr", "2b", 0, 0.3949, 0.5], ["P", "4c", 0.2028, 0.7406, 0.5777], ["S", "2b", 0, 0.8685, 0.5], ["S", "4c", 0.1476, 0.5666, 0.7236], ["S", "4c", 0.1629, 0.3664, 0.2215], ["S", "4c", 0.1794, 0.2249, 0.6754]], "relaxed_in": "r²SCAN", "starting_structure": "a measured one from the Crystallography Open Database"}, "ground_state": {"method": "r²SCAN", "program": "dft", "energy_above_hull_meV_per_atom": 0, "magnetic_order": "antiferromagnetic"}, "notes_on_the_results": {"notes": ["Of the 4.99 that the ions add to the mean permittivity, 1.32 comes from the vibration at 29 cm⁻¹ (kinetic energy 68% S and 29% K), 1.25 from that at 44 cm⁻¹ (88% K) and 0.51 from that at 73 cm⁻¹ (87% K). The polar vibrations' mean frequency, weighted by what each adds and taken over inverse squares, is 46 cm⁻¹.", "The lowest optical vibration's kinetic energy is 68% S and 29% K, and the highest one's 60% P and 39% S.", "For comparison, the crystal was relaxed again and calculated wholly in PBEsol, with a U of 2.8 eV on Cr. Its volume there is 3.2% smaller. Its gap on the k-mesh is then 1.75 eV. That gives a mean electronic permittivity of 5.66 and no firm static one, with the lowest vibration at 13 cm⁻¹. That relaxation, and any run in PBEsol with phonons or Berry phases, count in this record's times, but not in its values.", "The remaining notes are on the crystal's structure and ground state.", "Without a U, the gap in r²SCAN of a compound with moments on an open d shell can be several times too narrow."]}, "run_times": {"this_property": ["r²SCAN finite-difference Γ-point phonons with their ground state (22 atoms, 36 k-points, spin-polarised): 8.4 min on 16 vCPUs (AMD EPYC).", "r²SCAN single point with Berry-phase polarisation, 34 runs (22 atoms, 60 k-points, spin-polarised): 15 to 33 s each on 16 vCPUs (AMD EPYC), summing to 16 min.", "HSE06 single point (22 atoms, 12 k-points, spin-polarised): 58 s on 16 vCPUs (AMD EPYC).", "HSE06 DFPT permittivity and Born charges with their ground state (22 atoms, 12 k-points, further k-points of its own for the field's response, spin-polarised): 6.5 min on 32 vCPUs (AMD EPYC).", "PBEsol+U single point (22 atoms, 20 k-points, spin-polarised): 20 s on 4 vCPUs (AMD EPYC).", "PBEsol+U single point (22 atoms, 84 k-points, spin-polarised): 14 s on 16 vCPUs (AMD EPYC).", "PBEsol+U relaxation (22 atoms, 20 k-points, spin-polarised, 7 steps): 17 s on 16 vCPUs (AMD EPYC).", "PBEsol+U single point with band energies, 2 runs (22 atoms, 84 k-points, spin-polarised): 29 s (bands at 35 k-points) and 47 s (bands at 75 k-points) on 16 vCPUs (AMD EPYC).", "PBEsol+U DFPT Γ-point phonons, permittivity and Born charges with their ground state (22 atoms, 36 k-points, further k-points of its own for the field's response, spin-polarised): 2.4 min on 16 vCPUs (AMD EPYC).", "PBEsol+U DFPT Γ-point phonons with their ground state (22 atoms, 120 k-points, spin-polarised): 5.8 min on 16 vCPUs (AMD EPYC).", "Together these used 13 vCPU-hours."]}}